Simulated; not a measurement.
{"molecule": "AlCl", "what": "The cross section and rate for the ionisation of aluminium monochloride by electrons, with its polarisability, in the gas", "formula": "AlCl", "about": "Each species is calculated as one molecule in vacuum, in its lowest form found. Molecules are chosen to fill series, and some have never been made.", "series": ["The ions of MCl, in the gas", "The ions of AlX, in the gas", "The ions of AlHₙCl, in the gas", "The ions of AlMeₙCl, in the gas", "The ions of AlEtₙCl, in the gas", "The ions of AlFₙCl, in the gas", "The ions of AlClₙ, in the gas", "The ions of AlClBrₙ, in the gas", "The ions of AlClIₙ, in the gas", "The ions of AlCl(NH2)ₙ, in the gas", "The ions of AlCl(NMe2)ₙ, in the gas", "The ions of AlCl(OH)ₙ, in the gas"], "method": {"structure": "The lowest form found of the neutral, a singlet, from starts that the learned potential OrbMol-v2 proposed. It was relaxed in ωB97X-D3(BJ), in PySCF.", "cross_section": "The binary-encounter-Bethe (BEB) model of Kim and Rudd (Phys. Rev. A 50, 3954), a formula with no fitted constant, on the binding and kinetic energies of Hartree–Fock orbitals from PySCF 2.15.1. Those are in def2-TZVP. The level with the largest share (95%) of the orbital that ωB97X-D3(BJ)'s ion lacks is moved to ωB97M-V's vertical ionisation energy, as is any that lies above that, and the others keep Hartree–Fock's energies, which are often too deep. The rates depend strongly on those levels, so they're rougher than the peak. It's the total over all the ions that a collision gives, but leaves out excitation followed by autoionisation. Orbitals of like energies are listed together. Atoms beyond Ne have that basis uncontracted, and SBKJC core potentials, after Huo and Kim (Chem. Phys. Lett. 319, 576). Ionisation from those cores is left out.", "on_G₀W₀'s_levels": "The same sum, on ωB97X-D3(BJ)'s orbitals in that basis, with their binding energies from PySCF's G₀W₀ (density-fitted, by analytic continuation), and with no level moved. Each estimates a band of the photoelectron spectrum, without spin–orbit coupling, though beyond about 20 eV a real band often breaks up into satellites. Levels that DFT puts deeper than 40 eV only keep DFT's energies, and are marked so. A level's make-up is Löwdin's, in the free atoms' orbitals.", "dipole_and_polarisability": "ωB97M-V without its VV10 term, in PySCF, with all electrons in x2c-TZVPPall and diffuse functions. The polarisability is the electronic part alone, from the dipole in small static fields."}, "checks_against_measurements": ["On 13 measured peak cross sections of main-group molecules (etchants, CO2 and halides of Si, Ga, Ge and Sn), BEB on Hartree–Fock's levels is off by a mean of 1.54 Å² (20.6%), and it misses the limits that were set beforehand (20% in values, 50% in their differences, and 85% of those with the right sign). Its mean signed error is -9.8%, and its largest is 3.71 Å². Its differences between related molecules are 38% off, and 10 of the 11 that are clearly not zero have the right sign. On those 13, BEB on G₀W₀'s levels is off by 22.7%, and misses the limits too. On 7 more (alcohols, oxides of nitrogen and C2H2), which are too few to judge, the two are off by 12.5% and 20.6%, or 16.1% and 19.5% with a rough value for SiMe4.", "The rates, and the cross sections away from the peak, aren't checked.", "On 240 measured photoelectron bands up to 20 eV, of 50 small closed-shell molecules with no metal (matched in order), G₀W₀ is off by a mean of 0.24 eV (1.6%) and at most 1.0 eV, which passes the limit of 3% that was set beforehand. On 58 measured first bands of closed shells, many with heavy atoms, G₀W₀ is off by a mean of 0.15 eV (1.3%) and at most 0.5 eV, which passes the limit of 3% that was set beforehand. Radicals' aren't checked.", "On 16 measured polarisabilities (of hydrides, halides, three metallocenes and OsO4), ωB97M-V is off by a mean of 0.31 Å³ (3.6%), which passes the limit of 6% that was set beforehand, as do its trends. It had no case like this one, so this counts as unchecked."], "vertical_ionisation_energy_eV": {"ωB97M-V": 9.37, "PBE0-D3(BJ)": 9.23, "r²SCAN-D4": 9.08, "B2GP-PLYP-D3(BJ)": 9.24, "CCSD(T)": 9.36}, "Hartree–Fock_orbitals_[binding_eV,kinetic_eV,electrons]": [[9.0, 9.7, 2, "moved to the ionisation energy"], [12.5, 21.6, 4], [14.8, 18.7, 2], [29.0, 14.2, 2]], "BEB_cross_section_Å²": {"10 eV": 0.169, "12 eV": 0.711, "15 eV": 1.86, "20 eV": 3.7, "30 eV": 5.63, "50 eV": 6.73, "70 eV": 6.65, "100 eV": 6.1, "200 eV": 4.46, "500 eV": 2.45, "1000 eV": 1.45}, "its_peak": {"eV": 56, "Å²": 6.76}, "BEB_rate_coefficient_for_Maxwellian_electrons_m³_per_s": {"kT = 2 eV": {"value": 3.5e-16, "with_the_methods'_highest_and_lowest_ionisation_energies": [3.5e-16, 4.2e-16]}, "kT = 3 eV": {"value": 2.5e-15, "with_the_methods'_highest_and_lowest_ionisation_energies": [2.5e-15, 2.8e-15]}, "kT = 5 eV": {"value": 1.4e-14, "with_the_methods'_highest_and_lowest_ionisation_energies": [1.4e-14, 1.5e-14]}, "kT = 10 eV": {"value": 6e-14, "with_the_methods'_highest_and_lowest_ionisation_energies": [6e-14, 6.3e-14]}}, "on_G₀W₀'s_levels": {"G₀W₀_levels_[binding_eV,kinetic_eV,electrons,make-up]": [[9.4, 10.9, 2, "65% Al 3s"], [12.0, 21.7, 4, "94% Cl 3p"], [14.1, 17.8, 2, "71% Cl 3p, 23% Al 3s"], [24.6, 14.3, 2, "86% Cl 3s"]], "BEB_cross_section_Å²": {"10 eV": 0.162, "12 eV": 0.69, "15 eV": 2.03, "20 eV": 3.96, "30 eV": 6.03, "50 eV": 7.17, "70 eV": 7.07, "100 eV": 6.47, "200 eV": 4.71, "500 eV": 2.59, "1000 eV": 1.52}, "its_peak": {"eV": 56, "Å²": 7.2}, "BEB_rate_coefficient_for_Maxwellian_electrons_m³_per_s": {"kT = 2 eV": 3.7e-16, "kT = 3 eV": 2.6e-15, "kT = 5 eV": 1.5e-14, "kT = 10 eV": 6.4e-14}, "agreement": "Its first level, at 9.37 eV, is within 1% of ωB97M-V's vertical ionisation energy. Its peak is 7% above that on Hartree–Fock's levels, and its rate at kT = 3 eV is 6% above theirs."}, "in_ωB97M-V": {"dipole_moment_D": 1.8, "mean_polarisability_Å³": 7.84}, "atoms_in_ωB97X-D3(BJ)_Å": "Al 0.000 0.000 0.000; Cl -0.804 1.239 1.547", "run_times": ["ωB97X-D3(BJ) relaxations of a neutral species, with its vibrations, and its single points in four functionals and with spin–orbit coupling, and its ions at that structure, its Hartree–Fock orbitals and its dipole in small fields, in PySCF (2 atoms): 40 s on 4 vCPUs (AMD EPYC).", "ωB97X-D3(BJ) single points of a neutral and its cation, with the neutral's Hartree–Fock orbitals and G0W0 levels, in PySCF (2 atoms): 20 s on 4 vCPUs (Intel Xeon)."]}